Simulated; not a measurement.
{"formula": "Cd4Te3S", "space_group": "Pmn2_1", "property": "point defect", "of": {"defect": "interstitial H"}, "method": {"name": "DD-RSH-CAM supercell at one k-point, with the atoms held where r²SCAN+rVV10 left them after a search in PBEsol, and corrected for its size", "program": "VASP 6.6.1, with our DFT code for the band gap and the permittivities, and pydefect 0.10.1 for the correction", "known_error": "Hydrogen's levels were 0.13 eV from measured ones on average in eight semiconductors."}, "notes": ["Charges from +1 to −1 were calculated, in a supercell of 48 atoms whose images lie 10.7 Å apart. There, at one mean-value k-point, away from Γ, VASP relaxed eleven defect structures with PBEsol, and then, with r²SCAN+rVV10, the best at each charge that the defect held. A relaxation stops, often at its first step in the second functional, once it is predicted to gain under 4 meV more in the first or 8 meV in the second, and that gain is counted. One that runs out of steps may have up to 50 meV left. The size correction (after Kumagai and Oba) uses a static permittivity of 9.9 to 10.5 by axis.", "Only its likeliest places were calculated, so a lower one may have been missed. Only the nearest neighbours are listed, so longer bonds may be left out.", "The remaining notes are on the crystal's structure and ground state.", "The gap in r²SCAN+rVV10 is typically 20 to 30% too narrow, by our tests.", "With spin–orbit coupling a gap in r²SCAN+rVV10 is usually too narrow, so it needn't be nearer the real one than the gap without."], "caution": "The crystal's structure or ground state is in some doubt; see the notes after the results.", "values": {"host_band_gap_eV": 2.05, "stable_charges": [1, -1], "transition_levels": [{"charges": "+1/-1", "above_valence_band_eV": 1.67, "below_conduction_band_eV": 0.39}]}, "structure": {"cell": {"a": 8.967, "b": 7.758, "c": 7.35}, "sites": [["Cd", "2a", 0, 0.1373, 0], ["Cd", "2a", 0, 0.8262, 0.4629], ["Cd", "4b", 0.2339, 0.6756, 0.0019], ["Te", "2a", 0, 0.1593, 0.6167], ["Te", "4b", 0.248, 0.3298, 0.1184], ["S", "2a", 0, 0.8284, 0.1166]], "relaxed_in": "r²SCAN+rVV10", "starting_structure": "a calculated one from the Alexandria database"}, "ground_state": {"method": "r²SCAN+rVV10", "program": "our DFT code", "energy_above_hull_meV_per_atom": 14, "magnetic_order": "none"}, "notes_on_the_results": {"notes": ["VASP then ran DD-RSH-CAM on three of the defect's structures and on the perfect cell, with the atoms held. Those are the states that were stable in r²SCAN or might become so, and the hybrid hasn't tested any other charge. The valence-band top is the perfect cell's highest level, moved by r²SCAN's step from its k-point to the true top, and the gap of 2.1 eV is DD-RSH-CAM's by our DFT code. These values leave out spin–orbit coupling, which narrows the ground state's gap by 0.19 eV. DD-RSH-CAM's share of exact exchange falls from 100% at short range to 14% at long range, which is the inverse of the crystal's electronic permittivity, and is half way between at 0.4 Å.", "As the Fermi level rises through the gap, the defect's charge goes from +1 to −1. (+1/−1) lies 1.67 eV above the valence-band top and 0.39 eV below the conduction-band bottom. It takes more than one electron at once (negative U), and there the charge 0 lies 0.37 eV higher by a hydrogen-like estimate.", "Counting from the valence-band top, the study from r²SCAN+rVV10's energies, in HSE06's gap of 1.6 eV, has (+1/−1) at 1.28 eV. That puts (+1/−1) 0.36 eV below HSE06's conduction-band bottom.", "At a charge of +1, it has 1 S at 1.35 Å, and one Cd atom has moved 1.0 Å away from it. At a charge of −1, it has 2 Cd at 1.94 Å.", "The remaining notes are on the crystal's structure and ground state.", "The ground state's band edges weren't searched for again with spin–orbit coupling, so its gap with that may be too wide."]}, "run_times": {"this_property": ["Our DFT code, r²SCAN DFPT permittivity and Born charges with their ground state (16 atoms, 54 k-points, 250-point k-mesh for the density and further k-points of its own for the field's response): 5.6 min on 16 vCPUs (AMD EPYC).", "Our DFT code, RPA@r²SCAN dielectric matrix at one q-point with its ground state (16 atoms, 2 k-points, 2,133 empty bands, 100 eV screening cutoff): 87 s on 16 vCPUs (AMD EPYC).", "Our DFT code, DD-RSH-CAM single point (16 atoms, 36 k-points): 2.6 min on 32 vCPUs (AMD EPYC).", "Our DFT code, r²SCAN single point, 2 runs (16 atoms): 22 s (3×3×3 k-mesh) and 55 s (96 k-points) on 4 vCPUs (AMD EPYC).", "Our DFT code, r²SCAN single point with band energies (16 atoms, 3×3×3 k-mesh, bands at 57 k-points): 32 s on 16 vCPUs (AMD EPYC).", "Our DFT code, r²SCAN single point with band energies (16 atoms, 3×3×3 k-mesh, bands at 4 k-points): 27 s on 4 vCPUs (AMD EPYC).", "Our DFT code, HSE06 single point (16 atoms, 36 k-points): 2.6 min on 32 vCPUs (AMD EPYC).", "Our DFT code, r²SCAN single point with band energies (16 atoms, 54 k-points, bands at 4 k-points): 31 s on 4 vCPUs (AMD EPYC).", "Our DFT code, r²SCAN DFPT Γ-point phonons, permittivity and Born charges with their ground state (16 atoms, 54 k-points, 250-point k-mesh for the density and further k-points of its own for the field's response): 7.2 min on 16 vCPUs (AMD EPYC).", "pydefect, finite-size charge corrections, 17 runs: 2 to 3 s each on 4 vCPUs (Intel Xeon), summing to 35 s.", "Its runs, timed or not, include those on the perfect crystal, and the semilocal search for the defect's structures."]}}